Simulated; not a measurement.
{"formula": "NiIr2Zn", "space_group": "Cm", "property": "optical response and colour of a metal", "method": {"name": "r²SCAN", "program": "dft", "known_error": "In our tests on 21 metals, its reflectance near 633 nm missed the measured one by 4 percentage points in the median, but by 19 to 28 in copper, TiN and AuAl₂, and in an earlier test by 38 in VN."}, "notes": ["The spectrum is that of independent particles, without local fields or spin–orbit coupling. The free electrons' damping isn't calculated, but taken as 0.1 eV. The transitions between bands are smeared by 0.1 eV, and their lifetimes, which would smooth peaks and dips, are left out.", "A reflectance is a flat surface's at normal incidence, and the colour is that of its mirror reflection in daylight. They and ε are means over polarisations. The film is free-standing and has that mean ε, and the sunlight is AM1.5G. The sphere is far smaller than the wavelength, and a value for a range is a mean over photon energy.", "The lowest plasmon is taken as the first energy at which ε₁ rises through zero with an ε₂ under 2, or under 5 if that zero is sharp. The strongest peak of energy loss can lie far higher. Over 8 eV ε₁ often grazes zero, so the plasmon can be many eV wide, and another zero could have counted. Its energy hasn't been tested against measurement."], "values": {"unscreened_plasma_energy_of_free_electrons_eV": 4.45, "least_unscreened_plasma_energy_over_polarisations_eV": 3.28, "polarisation_of_plasmon_and_onset": "in the direction in which the crystal conducts best", "lowest_plasmon_eV": 15.29, "interband_onset_eV": null, "reflectance_percent": {"450 nm": 60, "550 nm": 65, "633 nm": 65, "650 nm": 65}, "permittivity_at_633_nm": {"ε1": -5.5, "ε2": 33}, "interband_ε2": {"0.5 eV": 124, "0.75 eV": 87, "1 eV": 57, "1.25 eV": 40, "1.5 eV": 38, "2 eV": 32, "3 eV": 18, "5 eV": 6.7}, "plasmonic_quality_−ε1/ε2_at_633_nm": 0.17, "colour_CIELAB": {"L*": 84, "a*": 0, "b*": 3, "C*": 3}, "sunlight_absorbed_by_an_opaque_piece_percent": 33, "daylight_through_a_10_nm_film_percent": 15, "width_of_hyperbolic_range_eV": 0.0, "absorption_of_a_small_sphere_in_water_um2_per_um3": {"400 to 700 nm": 11, "700 to 1350 nm": 3.3}, "mean_interband_ε2_from_800_to_2500_nm": 65}, "structure": {"cell": {"a": 8.796, "b": 2.724, "c": 4.471, "beta": 100.41}, "sites": [["Ni", "2a", 0, 0, 0], ["Ir", "2a", 0.2534, 0, 0.7219], ["Ir", "2a", 0.5068, 0, 0.5096], ["Zn", "2a", 0.7511, 0, 0.2146]], "relaxed_in": "r²SCAN", "starting_structure": "a calculated one from the Alexandria database"}, "ground_state": {"method": "r²SCAN", "program": "dft", "energy_above_hull_meV_per_atom": 44, "magnetic_order": "none"}, "notes_on_the_results": {"notes": ["The free electrons' plasma energy is 4.45 eV (5.6 along b, 4.2 at 13° from c and 3.3 at 23° from a). The plasmon is given for light polarised in the direction in which the crystal conducts best. That polarisation's ε₁ first rises through zero at 6.14 eV, but with an ε₂ of 5.7 that is too damped to count as a plasmon. The lowest zero that is sharp, or has little loss, is the plasmon at 15.29 eV.", "Up to 8 eV, the mean ε₂ of the transitions between bands has a local peak of 124 at 0.5 eV. For light polarised in the direction in which the crystal conducts best, the ε₂ of the transitions between bands is already over 1 at 0.3 eV, the lowest energy that is looked at, so no onset is given. A clear window, in which it stays under 1 just above the plasmon, is looked for only where the plasmon lies under 5 eV.", "At 633 nm, by axis, ε is −10 + 26i along b, −7.3 + 33i at 7° from c and 0.79 + 40i nearly perpendicular to the bc plane.", "The absorption of a small sphere of it in water has no strong, clear peak between 0.5 and 5 eV, but rises to 80 μm² per μm³ by 5 eV. The sphere's plasmon needs ε₁ near −3.5 and a small ε₂.", "From 6.14 eV to 7.25 eV, ε₁ is negative for one polarisation and positive for another, and that is the widest of several such stretches. But to count as hyperbolic it has to be larger in size than ε₂ in both, and no such range is 0.05 eV wide. Within that stretch it comes nearest at 6.86 eV, where ε is −0.67 + 5.3i at 38° from a and 0.77 + 6.0i along b."]}, "run_times": {"this_property": ["r²SCAN single point with independent-particle optics (4 atoms, 1,152 k-points, 576-point k-mesh for the optics, 66 bands, k·p interpolation between the k-points): 2.0 min on 4 vCPUs (Intel Xeon)."]}}